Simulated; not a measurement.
{"formula": "FePt6Ag", "space_group": "P4/mmm", "property": "plasma frequency and Fermi velocity", "method": {"name": "r²SCAN", "program": "The DFT code and BoltzTraP2 26.3.1", "known_error": "In our tests on 28 metals, its plasma frequencies missed the measured ones by 13% in the median and were mostly too high, most of all in the magnets Fe and FeSn, at 1.7 and 2.6 times the measured."}, "notes": ["BoltzTraP2 interpolated the bands from 2601 irreducible k-points. The sums over the Fermi surface are at 300 K, without spin–orbit coupling. The plasma frequency is Drude's, unscreened. All electrons are taken to have one mean free path λ, which isn't calculated. Correlations that make electrons heavier are left out.", "These are the figures of the magnetic order that is given, and can change much with that order.", "The remaining notes are on the crystal's structure and ground state.", "r²SCAN puts the magnetic metals Cr, Fe and Co too low in energy beside many of their compounds, so one that has been made can seem unstable, most of all where that element is among its competing phases.", "r²SCAN can give a metal moments that are too large, or that the real one lacks, and can choose the wrong order."], "structure": {"cell": {"a": 3.937, "c": 7.815}, "sites": [["Fe", "1a", 0, 0, 0], ["Pt", "1c", 0.5, 0.5, 0], ["Pt", "1d", 0.5, 0.5, 0.5], ["Pt", "4i", 0, 0.5, 0.2393], ["Ag", "1b", 0, 0, 0.5]], "relaxed_in": "r²SCAN", "starting_structure": "a calculated one from the Alexandria database"}, "values": {"plasma_frequency_eV": 5.69, "rms_fermi_velocity_1e5_m_per_s": 4.88, "resistivity_times_mean_free_path_1e-16_ohm_m2": 8.5, "lowest_plasma_frequency_eV": 5.29, "highest_plasma_frequency_eV": 5.88, "resistivity_times_mean_free_path_along_best_axis_1e-16_ohm_m2": 7.95, "resistivity_times_mean_free_path_along_worst_axis_1e-16_ohm_m2": 9.87, "spin_polarisation_of_current_percent": 23}, "ground_state": {"method": "r²SCAN", "program": "dft", "energy_above_hull_meV_per_atom": 30, "magnetic_order": "ferromagnetic"}, "notes_on_the_results": {"notes": ["The plasma frequency is 5.88 eV in the ab plane and 5.29 along c, with a root mean square of 5.69.", "The resistivity times λ is 7.95 × 10⁻¹⁶ Ω m² in the ab plane and 9.87 along c, with a harmonic mean of 8.50.", "The mean plasma frequency is 4.47 eV for the majority spin and 3.53 eV for the minority spin, which add in squares. In these sums the two spins have 0.40 and 0.39 states per eV and atom, with root-mean-square velocities of 5.36 and 4.32 × 10⁵ m/s. With one relaxation time, the current's spin polarisation is 23%, in favour of the majority spin."]}, "run_times": {"this_property": ["r²SCAN single point with band energies, 16 runs (8 atoms, 810 k-points, spin-polarised): from 16 s (bands at 72 k-points) to 31 s (bands at 320 k-points) on 16 vCPUs, summing to 6.0 min.", "BoltzTraP2, band interpolation and Boltzmann transport, 5 runs (8 atoms): from 13 s (17 bands, 72 irreducible k-points) to 76 s (17 bands, 2,601 irreducible k-points) on 4 vCPUs (AMD EPYC), summing to 2.6 min.", "Together these used 1.8 vCPU-hours."]}}